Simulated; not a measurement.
{"formula": "Zr2Ir2BiSb", "space_group": "Pm", "property": "band gap", "method": {"name": "HSE06, without phonons or spin–orbit coupling, but for the values that name the coupling", "program": "dft", "known_error": "In our tests on nine compounds of Pd, Pt or Ir without moments, none an oxide, fluoride or chloride, HSE06 missed the measured gap by 0.3 eV on average, either way."}, "notes": ["In our tests on eight semiconductors of Ru or Ir, HSE06's gaps were 0.3 eV wider than measured on average, and r²SCAN's were the nearer in six.", "The change that spin–orbit coupling makes to the gap is from HSE06 made self-consistent with it.", "HSE06's band edges weren't searched for again with the coupling, so its gap with that may really be narrower."], "caution": "The crystal's structure or ground state is in some doubt; see the notes after the results.", "structure": {"cell": {"a": 11.061, "b": 4.513, "c": 11.07, "beta": 109.48}, "sites": [["Zr", "1a", 0, 0, 0], ["Zr", "1a", 0.2472, 0, 0.7512], ["Zr", "1a", 0.497, 0, 0.5024], ["Zr", "1a", 0.7495, 0, 0.2562], ["Zr", "1b", 0.1233, 0.5, 0.3802], ["Zr", "1b", 0.3745, 0.5, 0.1274], ["Zr", "1b", 0.6215, 0.5, 0.8755], ["Zr", "1b", 0.8744, 0.5, 0.6274], ["Ir", "1a", 0.0022, 0, 0.7517], ["Ir", "1a", 0.2463, 0, 0.5057], ["Ir", "1a", 0.5036, 0, 0.2573], ["Ir", "1a", 0.7481, 0, 0.0019], ["Ir", "1b", 0.1249, 0.5, 0.1222], ["Ir", "1b", 0.3694, 0.5, 0.8732], ["Ir", "1b", 0.6179, 0.5, 0.623], ["Ir", "1b", 0.8745, 0.5, 0.3838], ["Bi", "1a", 0.2486, 0, 0.2531], ["Bi", "1a", 0.4981, 0, 0.0027], ["Bi", "1a", 0.7482, 0, 0.7512], ["Bi", "1b", 0.8744, 0.5, 0.1286], ["Sb", "1a", 0.9984, 0, 0.5034], ["Sb", "1b", 0.1238, 0.5, 0.8761], ["Sb", "1b", 0.3721, 0.5, 0.627], ["Sb", "1b", 0.6237, 0.5, 0.3787]], "relaxed_in": "r²SCAN", "starting_structure": "a calculated one from the Open Quantum Materials Database"}, "values": {"band_gap_eV": 1.58, "gap_type": "direct", "valence_top_at": "Γ", "conduction_bottom_at": "Γ", "least_direct_gap_eV": 1.58, "band_gap_with_spin_orbit_eV": 1.43, "least_direct_gap_with_spin_orbit_eV": 1.43}, "ground_state": {"method": "r²SCAN", "program": "dft", "energy_above_hull_meV_per_atom": 1, "band_gap_eV": 1.22, "band_gap_with_spin_orbit_eV": 1.07, "magnetic_order": "none"}, "notes_on_the_results": {"notes": ["The remaining notes are on the crystal's structure and ground state.", "The ground state's band edges weren't searched for again with spin–orbit coupling, so its gap with that may be too wide."]}, "run_times": {"this_property": ["HSE06 single point with band energies (24 atoms, 48 k-points, bands at 5 k-points): 96 s on 32 vCPUs (AMD EPYC).", "HSE06 single point (24 atoms, 12 k-points): 40 s on 16 vCPUs (AMD EPYC).", "HSE06+SOC single point (24 atoms, 12 k-points): 3.6 min on 32 vCPUs (AMD EPYC).", "Together these used 3.0 vCPU-hours."]}}